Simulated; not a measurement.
{"formula": "Pr4N2Te3", "space_group": "Pnma", "property": "band gap", "method": {"name": "HSE06, without phonons or spin–orbit coupling, but for the values that name the coupling", "program": "our DFT code", "known_error": "In our tests on six semiconductors with 4f electrons in the core, HSE06's gap was narrower than the measured one, mostly an edge of absorption, by 0.35 eV on average and by up to 0.6."}, "notes": ["HSE06's band edges were sought on its k-mesh, at points where the ground state's bands lie at or near their edges, and where its own levels pointed to a narrower gap. So a place that symmetry doesn't fix is usually taken from those bands, and is only rough.", "Real 4f levels can lie within the gap, and absorb light below it.", "Coordinates of k are in the reciprocal axes of the conventional cell.", "The remaining notes are on the crystal's structure and ground state.", "Pr is calculated as trivalent, with its 4f electrons held in the core, so their moment and levels are left out. Its PAW file is pslibrary's, regenerated with an added f projector that was set by agreement with VASP.", "The ground state's values with spin–orbit coupling are our DFT code's without it, plus the changes that VASP finds in r²SCAN, since our DFT code can't add it with our PAW files that hold 4f electrons in the core."], "caution": "The crystal's structure or ground state is in some doubt; see the notes after the results.", "structure": {"cell": {"a": 7.423, "b": 11.815, "c": 11.445}, "sites": [["Pr", "4c", 0.0918, 0.25, 0.1602], ["Pr", "4c", 0.2263, 0.25, 0.5304], ["Pr", "8d", 0.147, 0.0502, 0.8898], ["N", "8d", 0.0534, 0.622, 0.9669], ["Te", "4c", 0.4175, 0.25, 0.7732], ["Te", "8d", 0.0661, 0.5788, 0.6354]], "relaxed_in": "r²SCAN+rVV10", "starting_structure": "a calculated one from the Materials Project"}, "values": {"band_gap_eV": 1.35, "gap_type": "indirect", "valence_top_at": "Γ", "conduction_bottom_at": "near k = (0.33, 0, 0)", "least_direct_gap_eV": 1.57, "least_direct_gap_at": "Γ", "band_gap_with_spin_orbit_eV": 1.32, "least_direct_gap_with_spin_orbit_eV": 1.53}, "ground_state": {"method": "r²SCAN+rVV10", "program": "our DFT code", "energy_above_hull_meV_per_atom": 0, "band_gap_eV": 0.97, "band_gap_with_spin_orbit_eV": 0.94, "magnetic_order_without_4f_moments": "none"}, "notes_on_the_results": {"notes": ["At their nearest, the two edges' k-points lie 0.28 Å⁻¹ apart.", "The gap with spin–orbit coupling is HSE06's, less the 0.03 eV that the coupling takes from the gap in VASP's r²SCAN on this structure. That is only an estimate. The least direct gap with it is estimated in the same way. The coupling can't be added in our DFT code, since our PAW files with 4f electrons in the core are only scalar-relativistic.", "The remaining notes are on the crystal's structure and ground state.", "Learned potentials relaxed some other structures of this formula and put them higher, and DFT didn't calculate them, so one may still be lower."]}, "run_times": {"this_property": ["Our DFT code, HSE06 single point with band energies (36 atoms, 4 k-points, bands at 7 k-points): 8.6 min on 32 vCPUs (AMD EPYC)."]}}